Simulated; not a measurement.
{"formula": "Er3CuGeS7", "space_group": "P6_3", "property": "elastic stiffness", "method": {"name": "r²SCAN, from the stresses under strains of about 1% with the atoms relaxed, at 0 K", "program": "our DFT code", "known_error": "In our tests of r²SCAN on semiconductors and insulators without moments, the bulk modulus was typically 6% from the measured one (167 crystals), and the shear modulus 4%, mostly too high (57)."}, "notes": ["The constants are the independent ones, in Voigt's notation, with x along a and y in the plane of a and b.", "The first three moduli are a polycrystal's, as Hill's means of Reuss's and Voigt's bounds, and they give the sound speeds and the Debye temperature. The hydrostatic bulk modulus is a single crystal's, in the limit of zero pressure. The minimum conductivity is Cahill's estimate of what vibrations alone would carry in the same solid fully disordered, at high temperature, and isn't the crystal's.", "An elastically stable crystal can still have unstable vibrations.", "With 4f held in the core, any softening from those electrons' order or their response to a strain is left out. In our tests on 19 such crystals of trivalent lanthanides, eight of them elements, the bulk modulus was typically 4% from the measured one.", "The remaining notes are on the crystal's structure and ground state.", "Er is calculated as trivalent, with its 4f electrons held in the core, so their moment and levels are left out. Its PAW file is pslibrary's, regenerated with an added f projector that was set by agreement with VASP.", "r²SCAN puts Cu's and Ag's filled d levels too high, so such a compound's gap is typically 0.6 to 1.1 eV too narrow, and can close."], "structure": {"cell": {"a": 9.706, "c": 5.886}, "sites": [["Er", "6c", 0.1407, 0.3593, 0], ["Cu", "2a", 0, 0, 0.086], ["Ge", "2b", "1/3", "2/3", 0.4199], ["S", "2b", "1/3", "2/3", 0.7938], ["S", "6c", 0.0961, 0.5735, 0.2586], ["S", "6c", 0.1068, 0.2609, 0.5589]], "relaxed_in": "r²SCAN", "starting_structure": "a calculated one from the Materials Project"}, "values": {"bulk_modulus_GPa": 67.9, "shear_modulus_GPa": 33.9, "young_modulus_GPa": 87.2, "poisson_ratio": 0.29, "elastically_stable": true, "elastic_constants_GPa": {"C11": 134, "C12": 43.4, "C13": 55.1, "C33": 68.0, "C44": 40.8}, "density_g_per_cm3": 5.96, "hydrostatic_bulk_modulus_GPa": 64.4, "bulk_modulus_bounds_GPa": [64.4, 71.4], "shear_modulus_bounds_GPa": [30.3, 37.5], "universal_anisotropy_index": 1.3, "bulk_over_shear_modulus": 2.0, "young_moduli_along_x_y_z_GPa": [89.0, 89.0, 33.7], "linear_compressibilities_along_x_y_z_per_TPa": [2.16, 2.16, 11.2], "longitudinal_sound_speed_km_per_s": 4.35, "transverse_sound_speed_km_per_s": 2.38, "mean_sound_speed_km_per_s": 2.66, "debye_temperature_K": 291, "minimum_lattice_thermal_conductivity_W_per_m_K": 0.69}, "measured": ["Measured: density 6.0248 g/cm³ (hexagonal, calculated from X-ray cell)."], "ground_state": {"method": "r²SCAN", "program": "our DFT code", "energy_above_hull_meV_per_atom": 0, "magnetic_order_without_4f_moments": "none"}, "run_times": {"this_property": ["Our DFT code, r²SCAN relaxation in a fixed cell for the elastic constants, 5 runs (24 atoms, 45 k-points): from 30 s (3 steps) to 71 s (5 steps) on 16 vCPUs (AMD EPYC), summing to 4.1 min."]}}